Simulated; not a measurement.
{"formula": "C11H19N4O4P", "space_group": "P-1", "property": "spin–orbit splittings at the band edges", "method": {"name": "r²SCAN with spin–orbit coupling", "program": "dft", "known_error": "In our tests on 11 semiconductors with no atom heavier than tellurium, r²SCAN's split-off energies were typically 5% under the measured ones (in Carrier and Wei, arXiv:cond-mat/0403409), while its gaps are usually too narrow, and its spin splittings have had only one test against measurement (Sakano et al., arXiv:1205.3005)."}, "notes": ["The bands, and so the gap, were made self-consistent with spin–orbit coupling, with no atom moved.", "The crystal has an inversion, which with time reversal keeps every level twofold, so no band's spins are split.", "Coordinates of k are in the reciprocal axes of the conventional cell.", "The remaining notes are on the crystal's structure and ground state.", "In a crystal of molecules, the gap in r²SCAN+rVV10 was typically 35 to 45% narrower than by G₀W₀ in our tests."], "values": {"r²SCAN_gap_without_the_coupling_eV": 4.38, "r²SCAN_gap_with_the_coupling_eV": 4.38, "valence_top_at": "zone-boundary point k = (0.5, 0.5, −0.5)", "conduction_bottom_at": "zone-boundary point k = (0.5, 0, −0.5)", "valence_spin_splitting_meV": 0, "valence_spin_splitting_coefficient_α_eV_Å": 0, "conduction_spin_splitting_meV": 0, "conduction_spin_splitting_coefficient_α_eV_Å": 0}, "structure": {"cell": {"a": 7.536, "b": 10.163, "c": 10.248, "alpha": 115.68, "beta": 104.91, "gamma": 95.8}, "sites": [["C", "2i", 0.02, 0.2779, 0.4414], ["C", "2i", 0.0471, 0.2013, 0.6547], ["C", "2i", 0.0756, 0.5712, 0.2253], ["C", "2i", 0.1086, 0.7387, 0.2915], ["C", "2i", 0.0921, 0.538, 0.8726], ["C", "2i", 0.099, 0.2077, 0.5358], ["C", "2i", 0.1695, 0.1294, 0.7112], ["C", "2i", 0.1836, 0.0952, 0.8393], ["C", "2i", 0.2105, 0.4905, 0.2491], ["C", "2i", 0.2857, 0.5275, 0.9415], ["C", "2i", 0.415, 0.5499, 0.3423], ["H", "2i", 0.0454, 0.0733, 0.8505], ["H", "2i", 0.0404, 0.2261, 0.3305], ["H", "2i", 0.1311, 0.7324, 0.5766], ["H", "2i", 0.1281, 0.7736, 0.2077], ["H", "2i", 0.0894, 0.3981, 0.5002], ["H", "2i", 0.1507, 0.7745, 0.9636], ["H", "2i", 0.2424, 0.7911, 0.3883], ["H", "2i", 0.1888, 0.2038, 0.1698], ["H", "2i", 0.2774, 0.1899, 0.948], ["H", "2i", 0.2405, -0.003, 0.8223], ["H", "2i", 0.2802, 0.4453, 0.983], ["H", "2i", 0.3213, 0.1194, 0.4464], ["H", "2i", 0.3589, 0.4925, 0.8572], ["H", "2i", 0.3697, 0.6369, 0.0373], ["H", "2i", 0.3903, 0.0327, 0.6349], ["H", "2i", 0.4366, 0.6239, 0.4635], ["H", "2i", 0.432, 0.8557, 0.9133], ["H", "2i", 0.483, 0.4578, 0.3321], ["H", "2i", 0.486, 0.6176, 0.3032], ["P", "2i", 0.3961, 0.0587, 0.1899], ["O", "2i", 0.2017, 0.1023, 0.1701], ["O", "2i", 0.3724, 0.9038, 0.0597], ["O", "2i", 0.46, 0.8194, 0.8137], ["O", "2i", 0.4661, 0.0696, 0.3485], ["N", "2i", 0.0523, 0.6721, 0.9018], ["N", "2i", 0.1309, 0.3427, 0.1708], ["N", "2i", 0.2432, 0.141, 0.5221], ["N", "2i", 0.287, 0.0953, 0.6292]], "relaxed_in": "r²SCAN+rVV10", "starting_structure": "a measured one from the Crystallography Open Database"}, "ground_state": {"method": "r²SCAN+rVV10", "program": "dft", "energy_above_hull_meV_per_atom": 145, "magnetic_order": "none"}, "notes_on_the_results": {"notes": ["Without the coupling, neither edge is a threefold level that lies clear of the other bands, so no split-off energy is given.", "The remaining notes are on the crystal's structure and ground state.", "Its volume ends 6% smaller than in the measured structure from which it began. The calculation leaves out thermal and zero-point expansion."]}, "run_times": {"this_property": ["r²SCAN single point, 2 runs (78 atoms): 19 s (18 k-points) and 52 s (72 k-points) on 16 vCPUs (Intel Xeon).", "r²SCAN single point with band energies, 2 runs (78 atoms, 18 k-points): 32 s (bands at 66 k-points) and 55 s (bands at 60 k-points) on 16 vCPUs (Intel Xeon).", "r²SCAN+SOC single point with band energies (78 atoms, 18 k-points, with a search for the band edges over many further k-points): 50 s on 16 vCPUs (Intel Xeon).", "Together these used 55 vCPU-minutes."]}}